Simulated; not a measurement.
{"material": "amorphous Si₈₉Al₁₁ oxynitride with 30% N", "family": "silicate, aluminate and oxynitride glasses", "design": {"Al": 11, "Mg": 0, "Sr": 0, "La": 0, "Y": 0, "Sc": 0, "Ta": 0, "Ti": 0, "nitrogen": 30}, "nominal_atomic_percent": {"Si": 33.07, "Al": 4.09, "O": 43.99, "N": 18.85}, "method": "A learned potential (a NEP fitted to r²SCAN) cooled 16 melts of about 401 atoms from 4180 K at 7 K/ps in LAMMPS. Anions were kept from pairing in the melts, and any percentage of N in the name is of the anions. The densities and neighbours are the potential's, at 300 K, over the 16 that stayed amorphous. The mean coordination counts the anions around a cation, which lie within 2.4 Å of Al and 2.1 Å of Si, or 0.1 Å more for nitrogen. The neighbours are counted in the same way. The rest are means over small cells, which the potential quenched faster. r²SCAN in the DFT code relaxed the atoms without spin, in a cell whose volume the potential had set, and HSE06 was run on the result. A gap lies between a cell's highest filled and lowest empty levels at Γ, so tail and defect states count. The formation energy is from the elements' crystals and O₂ and N₂ molecules, with no correction. The quench is many orders of magnitude faster than any real melt's, and the glass has no hydrogen or pores, so a deposited film may be denser or lighter. This composition may crystallise, unmix or lose nitrogen when it is really melted.", "check_against_measurements": {"summary": "This method's density was compared with 56 measurements on bulk silicate, aluminate and oxynitride glasses, of which 23 were new after the potential's last refit. It was 4% low on average and 11% low at worst, in the only glass with Ta, and a change between two glasses was off by 3.7% (root mean square). Only one glass had Ti, and every one with nitrogen also had Mg, Sr, Sc, Y or La. The number density is the same quantity over the known mean mass, so it has the same errors. No deposited film was compared, and nor was any gap, formation energy or coordination number.", "properties": {"density": {"bar": "met", "least_change_taken_as_resolved": "8%"}, "number density": {"bar": "met", "least_change_taken_as_resolved": "8%"}}}, "density_g_per_cm3": {"mean": 2.578, "standard_error": 0.009}, "atoms_per_nm3": {"mean": 77.355, "standard_error": 0.271}, "mean_coordination": {"mean": 4.002, "standard_error": 0.004}, "formation_energy_ev_per_atom": {"mean": -2.279, "standard_error": 0.011}, "r2scan_gap_ev": {"mean": 4.079, "standard_error": 0.166}, "hse06_gap_ev": {"mean": 5.046, "standard_error": 0.172}, "each_glass_density_g_per_cm3": [2.586, 2.574, 2.647, 2.62, 2.553, 2.617, 2.519, 2.548, 2.56, 2.608, 2.575, 2.54, 2.595, 2.54, 2.551, 2.614], "neighbours": {"Al": {"O": {"number": 2.668, "distance_angstrom": 1.805}, "N": {"number": 1.393, "distance_angstrom": 1.899}}, "Si": {"O": {"number": 2.45, "distance_angstrom": 1.636}, "N": {"number": 1.545, "distance_angstrom": 1.736}}}, "small_cells": {"asked": 6, "relaxed": 6, "with_hse06": 6, "whose_relaxation_ended_early": 0, "with_crystalline_order": 0}, "run_times": ["a learned potential's quench at 7 K/ps in LAMMPS, 4 melts to a run, 4 runs (398 to 401 atoms): 5,155 to 5,351 s each on 4 vCPUs (AMD EPYC).", "a learned potential's quench of 6 small cells in LAMMPS (81 atoms): 333 s on 4 vCPUs (AMD EPYC).", "r²SCAN relaxation, 6 runs (78 to 83 atoms): 16 to 47 s each on 16 vCPUs (AMD EPYC, Intel Xeon).", "r²SCAN single point, 6 runs (78 to 83 atoms): 5 to 10 s each on 16 vCPUs (AMD EPYC, Intel Xeon).", "HSE06 single point, 6 runs (78 to 83 atoms): 10 to 13 s each on 16 vCPUs (AMD EPYC)."]}